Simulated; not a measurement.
{"subject": "Diffusion of one Cu adatom on Cu(111) with a quarter monolayer of S", "series": ["Adatoms on Cu(111) with a quarter monolayer of S, in which the adatom changes", "Cu adatoms on Cu(111), with a quarter monolayer of an adsorbate, in which the adsorbate changes"], "substrate": "The cell has Cu₆₄S₄ and one adatom, in 10.07 × 10.07 Å at 60°, and is 23.3 Å high. It was cut from the fcc crystal (a = 3.561 Å in r²SCAN+rVV10), with close-packed rows along x, and its lowest 32 atoms are held. The added element's arrangement is a chosen model, p(2×2) and begun in the fcc hollows, and wasn't compared with others, such as mixed, clustered or misfitted ones. The clean slab was relaxed in each semilocal method, also from one random shake, which found nothing lower by over 0.02 eV. No other reconstruction was tried, whatever the real face does.", "method": {"r²SCAN+rVV10": "Plane-wave PAW in our DFT code, with a cutoff of 450 eV (the middle of a smooth one), 3 × 3 k-points centred on Γ, Gaussian smearing of 0.15 eV extrapolated to zero, and a dipole correction. Sites and saddles were run without spin, unless a test of each found a lower magnetic state. Each site and saddle is converged to 0.03 eV/Å on DFT's own forces, and each saddle's DFT curvature along its path is negative or nearly zero, unless a doubt says otherwise. Forces had an SCF tolerance of 1e-6 eV an atom, which is looser than the default. Each energy had the default, and the program's search for lower electronic states.", "PBEsol": "Converged in the same way at its own lattice constant (+0.1%), with a cutoff of 420 eV. Its points began at r²SCAN+rVV10's, and it had no search of its own for other sites or paths.", "RPBE": "Converged in the same way at its own lattice constant (+3.2%), with a cutoff of 420 eV. Its points began at r²SCAN+rVV10's, and it had no search of its own for other sites or paths.", "search": "The learned potential PET-MAD-S v1.6.0 and then PET-OMAD-S v1.0.0, corrected to this case's 18 r²SCAN+rVV10 points, proposed the structures. From 9 unlike places it found 2 sites and traced 7 paths between sites. Exchange with the surface's atoms isn't covered. Every energy here is DFT's, but which sites a saddle joins, and the stability of each point in other directions, rest on that corrected potential.", "left_out": "The energies have no zero-point or thermal part, and no spin–orbit coupling. The cell is neutral, and the surface has no defects but those named."}, "known_errors": ["No measurement on a strained, capped, alloyed or partly covered metal was compared. Against 87 measured barriers on flat faces, mostly of metals, r²SCAN+rVV10's median error is 26% (0.08 eV), more often too high than too low, which misses our mark of 20%. Between cases that share an adatom or a substrate and differ by over 0.1 eV, it has the right order in 169 of 186 pairs, with a mean error of 47% of the mean difference. The measurements have errors too, and those of different laboratories sometimes differ severalfold. On the 67 that all three have, the median errors are 25% in r²SCAN+rVV10, 26% in PBEsol and 19% in RPBE.", "Against 26 measured adsorption energies of metal atoms, nearly all on metals, r²SCAN+rVV10's median error is 26% (0.53 eV; always guessing the measured median gives 15%), and it binds too strongly in 21. That misses our mark of 10%.", "A harder search from other starts, begun on another potential, was made for 24 random cases of this sort. It changed none of 31 barriers by over 0.03 eV, and 2 more had a value in only one of the searches. Rearranged structures are only met by chance, and it met one over 0.1 eV below the usual search's lowest in 1 of those cases. In one its lowest site was 1.6 eV (20%) higher.", "In 15 random cases on flat metals, two more layers with a finer k-mesh and more vacuum changed barriers by a mean of 0.01 eV (2% of their mean size) and at most 0.03 eV, and adsorption energies by a mean of 0.04 eV (1% or less of their mean size) and at most 0.14 eV. In 1 case the larger cell gave no barrier. In one more the two cells' lowest sites were unlike structures, 2.8 eV apart.", "In 11 random cases on flat metals, a wider cell changed barriers by a mean of 0.01 eV (3% of their mean size) and at most 0.07 eV, and adsorption energies by a mean of 0.04 eV (1% of their mean size) and at most 0.11 eV. In one more the two cells' lowest sites were unlike structures, 1.1 eV apart."], "meanings": "An adsorption energy is from the clean slab and the free atom, and is negative where the atom binds. A barrier for hopping is the highest saddle on the lowest route that was found from the adatom's lowest site to a copy of it, less that site's energy. A structure counts as rearranged, and not as a site, if an atom of the slab has left its place, or if the adatom lies over 2 Å below where it would touch the slab from above (by covalent radii). The capping S isn't counted in that height, so a site may lie between the caps or under them. At a site the S may have moved to the next hollow, but not off the slab.", "energies_eV": {"barrier for hopping, in the easiest direction": {"r²SCAN+rVV10": 0.497, "PBEsol": 0.525, "RPBE": 0.553}, "adsorption energy": {"r²SCAN+rVV10": -3.966, "PBEsol": -3.876, "RPBE": -2.891}}, "agreement_between_methods": ["The barrier for hopping spans 0.056 eV among these 3 methods, or 11% of their mean size.", "The adsorption energy spans 1.075 eV among these 3 methods, or 30% of their mean size.", "They agree on the sign of each energy that more than one of them gives."], "second_code": "r²SCAN+rVV10 single points in VASP, on our DFT code's structures in that functional, at 600 eV and with its own PAW datasets, put the barrier for hopping in the easiest direction at 0.497 eV. That is +0.000 eV (+0%) from our DFT code's, and VASP's largest force on a free atom is 0.03 eV/Å.", "rates_per_second": {"about": "At 25, 100, 250 and 400 °C, for crossing one copy of that saddle from the site that its barrier counts from, by transition-state theory with no tunnelling or recrossing. Every method takes r²SCAN+rVV10's prefactors, which treat the adatom alone, on a held slab, as a quantum harmonic oscillator. The prefactors haven't been checked against measurements, and an error of 0.1 eV in a barrier changes a rate 49-fold at 25 °C and 5.6-fold at 400 °C.", "hopping, in the easiest direction": {"prefactor": "7.9e12, 7.8e12, 7.6e12, 7.6e12 (from vibrations of 2.8, 4.9 and 6.9 THz at the site, and 2.4 and 5.1 THz across the saddle)", "r²SCAN+rVV10": "3.1e4, 1.5e6, 1.2e8, 1.4e9", "PBEsol": "1.1e4, 6.3e5, 6.7e7, 8.9e8", "RPBE": "3.5e3, 2.6e5, 3.6e7, 5.5e8", "fastest_over_slowest": "8.8, 5.7, 3.5, 2.6"}}, "routes_in_r²SCAN+rVV10": {"barrier for hopping, in the easiest direction": "Routes of this height span the whole plane. On the corrected potential one of them has 3 moves, of 2.6, 2.2 and 0.3 Å, and advances by (5.0, 0.0) Å."}, "sites_and_saddles_in_r²SCAN+rVV10": {"lowest site": {"place": "an fcc hollow (above no atom of the second layer)", "nearest_neighbours_A": "2 S at 2.21, 1 Cu at 2.46, 2 Cu at 2.48", "height_over_the_clean_slab's_outermost_atom_A": 0.27, "most_displaced_atom_of_the_slab": "S, by 0.35 Å", "adatom's_Bader_charge_e": 0.44, "adatom's_Hirshfeld_moment_muB": 0.0, "change_in_the_work_function_eV": -0.34, "atoms_around_the_adatom_A": "Cu 0.00 0.00 0.00; S -2.21 0.05 -0.12; S 2.21 0.05 -0.12; Cu 0.00 1.44 -2.00; Cu 1.26 -0.81 -1.97; Cu -1.26 -0.81 -1.97; Cu 2.50 1.46 -1.85; Cu -2.50 1.46 -1.85; Cu 0.00 -2.91 -1.89"}, "saddle of the hop": {"energy_over_the_lowest_site_eV": 0.497, "place": "an hcp hollow (above an atom of the second layer)", "nearest_neighbours_A": "1 Cu at 2.43, 1 S at 2.46, 2 Cu at 2.47, 1 S at 2.61", "height_over_the_clean_slab's_outermost_atom_A": 0.21, "most_displaced_atom_of_the_slab": "S, by 0.38 Å", "adatom's_Bader_charge_e": 0.48, "adatom's_Hirshfeld_moment_muB": 0.0, "change_in_the_work_function_eV": -0.37, "adatom's_rough_share_of_the_motion_along_the_path": 0.75, "atoms_around_the_adatom_A": "Cu 0.00 0.00 0.00; Cu 1.18 0.68 -2.02; S 2.13 1.22 -0.12; Cu -1.30 0.67 -1.99; Cu -0.07 -1.46 -1.99; S -2.30 1.24 -0.13; S -0.07 -2.62 -0.13; Cu -0.07 2.87 -1.88; Cu 2.45 -1.50 -1.88; Cu -2.59 -1.50 -1.88; Cu -0.07 -0.04 -3.96; Cu 2.44 2.86 -1.73; Cu 3.71 0.68 -1.73"}, "other site 1": {"energy_over_the_lowest_site_eV": 0.212, "nearest_neighbours_A": "2 S at 2.31, 1 Cu at 2.38, 2 Cu at 2.56", "height_over_the_clean_slab's_outermost_atom_A": 0.27, "most_displaced_atom_of_the_slab": "S, by 1.46 Å, with its neighbours 2 Cu at 2.22, 1 Cu at 2.29, 1 Cu at 2.60 Å", "adatom's_Bader_charge_e": 0.51, "adatom's_Hirshfeld_moment_muB": 0.0, "change_in_the_work_function_eV": -0.3, "atoms_around_the_adatom_A": "Cu 0.00 0.00 0.00; S -0.81 2.16 -0.14; S 1.47 -1.78 -0.14; Cu -1.04 -0.60 -2.05; Cu 0.33 1.61 -1.96; Cu 1.56 -0.52 -1.96; S -2.24 -1.30 -0.23; Cu -2.26 1.60 -1.82; Cu 0.26 -2.75 -1.82; Cu 2.78 1.60 -1.90; Cu -3.56 -0.59 -1.86; Cu -2.29 -2.79 -1.86; Cu -0.99 0.89 -3.98; Cu 0.28 -1.30 -3.98"}}, "clean_surface": {"work_function_eV": {"r²SCAN+rVV10": 5.66, "PBEsol": 5.49, "RPBE": 5.42}}, "free_atom": {"moment_muB": {"r²SCAN+rVV10": 1.0, "PBEsol": 1.0, "RPBE": 1.0}}, "run_times": ["r²SCAN+rVV10 relaxation of a bulk metal in our DFT code (1 atoms): 8 s on 8 vCPUs (AMD EPYC).", "r²SCAN+rVV10 relaxation of a clean slab in our DFT code (68 atoms): 493 s on 16 vCPUs (AMD EPYC).", "search for sites and paths on the learned potential PET-MAD-S v1.6.0 (69 atoms): 251 s on 8 vCPUs (Intel Xeon).", "r²SCAN+rVV10 single points that steer the search in our DFT code, 4 runs (69 atoms): 53 to 265 s each on 16 vCPUs (AMD EPYC, Intel Xeon, Intel Xeon 6975P-C).", "search for sites and paths on the learned potential PET-OMAD-S v1.0.0, corrected to the DFT points so far, 3 runs (69 atoms): 181 to 256 s each on 8 vCPUs (AMD EPYC).", "r²SCAN+rVV10 points that settle a minimum, and its search for lower states, in our DFT code, 2 runs (69 atoms): 489 to 1,389 s each on 16 vCPUs (Intel Xeon, Intel Xeon 6975P-C).", "r²SCAN+rVV10 points that settle a saddle, and its search for lower states, in our DFT code, 2 runs (69 atoms): 368 to 488 s each on 16 vCPUs (AMD EPYC).", "r²SCAN+rVV10 single point of a clean slab, with the search for lower states, in our DFT code (68 atoms): 290 s on 16 vCPUs (AMD EPYC).", "r²SCAN+rVV10 states of a free atom in our DFT code (1 atoms): 31 s on 8 vCPUs (AMD EPYC).", "r²SCAN+rVV10 single points for the adatom's vibrations in our DFT code, 2 runs (69 atoms): 333 to 487 s each on 16 vCPUs (Intel Xeon 6975P-C).", "PBEsol relaxation of a bulk metal in our DFT code (1 atoms): 7 s on 8 vCPUs (AMD EPYC).", "PBEsol relaxation of a clean slab in our DFT code, 2 runs (68 atoms): 17 to 183 s each on 16 vCPUs (AMD EPYC).", "PBEsol single point of a clean slab, with the search for lower states, in our DFT code (68 atoms): 166 s on 16 vCPUs (AMD EPYC).", "PBEsol states of a free atom in our DFT code (1 atoms): 11 s on 8 vCPUs (AMD EPYC).", "PBEsol points that settle a minimum, and its search for lower states, in our DFT code, 2 runs (69 atoms): 315 to 565 s each on 16 vCPUs (Intel Xeon, Intel Xeon Platinum 8488C).", "PBEsol points that settle a saddle, and its search for lower states, in our DFT code (69 atoms): 245 s on 16 vCPUs (AMD EPYC).", "RPBE relaxation of a bulk metal in our DFT code (1 atoms): 6 s on 8 vCPUs (AMD EPYC).", "RPBE relaxation of a clean slab in our DFT code, 2 runs (68 atoms): 23 to 260 s each on 16 vCPUs (AMD EPYC).", "RPBE single point of a clean slab, with the search for lower states, in our DFT code (68 atoms): 216 s on 16 vCPUs (AMD EPYC).", "RPBE states of a free atom in our DFT code (1 atoms): 11 s on 8 vCPUs (AMD EPYC).", "RPBE points that settle a minimum, and its search for lower states, in our DFT code, 2 runs (69 atoms): 652 to 672 s each on 16 vCPUs (Intel Xeon Platinum 8259CL).", "RPBE points that settle a saddle, and its search for lower states, in our DFT code (69 atoms): 555 s on 16 vCPUs (Intel Xeon)."]}